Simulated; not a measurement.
{"material": "amorphous Sc₀.₆Zr₀.₄O₁.₇ on GaN", "family": "amorphous insulators on GaN and silicon carbide", "design": {"channel": "GaN", "host": "Sc", "guest": "Zr", "share": 0.4, "nitrogen": 0}, "what": "one periodic stack of amorphous Sc₀.₆Zr₀.₄O₁.₇ and GaN(0001), with two interfaces", "formula": "Ga120Sc24Zr16H18N120O77", "method": "Quenched from the melt with the learned potential PET-MAD, and partly relaxed in r²SCAN with the channel's inner planes held. The barriers use this stack's line-up, HSE06 edges for the channel, and dielectric-dependent PBE0 edges for the vibrating glass. The channel is two mirrored halves, whose backs are capped with hydrogen and face each other across a gap.", "check_against_measurements": {"summary": "Barriers for holes were compared with 18 photoemission values from three groups, mostly of simple oxides on GaN. A change of insulator within one group's values was 0.63 eV off, against 1.03 eV for predicting no change, but among the metal oxides alone it was hardly better than predicting no change. Barriers for electrons failed the same check (1.6 eV off, no better than no change), and oxynitrides, the interface's own dipole and the other properties are unchecked.", "properties": {"barrier for holes": {"bar": "missed, with an error in a change of 0.63 eV, where 0.5 was allowed and predicting no change gives 1.03", "least_change_taken_as_resolved": "0.65 eV"}}, "failed": {"barrier for electrons": "an error in a change of 1.63 eV, against a bar of 0.50 and 1.60 for predicting no change"}}, "known_limit": "Against 12 measured cases on GaN and SiC, ten of this method's conduction edges were within about 0.8 eV, as often high as low. MgO's was about 3 eV too low, and that of an oxide of Al and Ti 1.5 eV too high. So a change in the barrier for electrons between insulators was no better than predicting none.", "caveats": ["By our own rule, a cell is partly crystallised if its cations' strongest Bragg peak is over half a perfect crystal's. Glassy ones have 0.15 to 0.4 of it, and some lie between.", "The hybrid's gaps of these glasses can miss those of real films by about 2 eV either way. Silica's is 9.9 eV against a measured 8.9 (Afanas'ev and Stesmans, 2000), and MgO's barriers on GaN are 2.3 eV for holes and 0.1 for electrons, against a measured 1.2 and 2.8 (Supardan and colleagues, 2019)."], "quench_ps": 13.8, "partly_crystallised": false, "strongest_bragg_peak_of_the_cations": 0.313, "barriers_ev": {"electrons": 1.216, "holes": 1.265}, "r2scan_gap_at_one_k_point_ev": 2.214, "largest_force_left_ev_angstrom": 0.054, "structure_from_learned_potential": {"lattice_angstrom": [[9.567, 5.524, 0.0], [-9.567, 5.524, 0.0], [0.0, 0.0, 44.547]], "sites_fractional": [["Ga", 0.0017, 0.5063, 0.6303], ["Ga", 0.1672, 0.8384, 0.6287], ["Ga", 0.0014, 0.0035, 0.6277], ["Ga", 0.1651, 0.34, 0.6319], ["Ga", 0.3379, 0.6743, 0.6283], ["Ga", 0.3341, 0.1726, 0.628], ["Ga", 0.504, 0.5032, 0.6295], ["Ga", 0.6684, 0.8382, 0.6298], ["Ga", 0.5039, 0.0073, 0.6292], ["Ga", 0.6648, 0.3359, 0.6301], ["Ga", 0.8328, 0.6704, 0.629], ["Ga", 0.8384, 0.1736, 0.6305], ["N", 0.169, 0.6719, 0.6156], ["N", 0.3349, 0.0044, 0.6153], ["N", 0.1666, 0.1752, 0.6155], ["N", 0.3347, 0.5027, 0.6164], ["N", 0.5036, 0.8399, 0.6146], ["N", 0.5008, 0.3377, 0.6145], ["N", 0.6668, 0.6706, 0.6153], ["N", 0.8347, 0.0055, 0.6153], ["N", 0.672, 0.1727, 0.6153], ["N", 0.8332, 0.5025, 0.6158], ["N", 0.9998, 0.8357, 0.6143], ["N", 0.0024, 0.3405, 0.616], ["Ga", 0.1668, 0.667, 0.5715], ["Ga", 0.3338, 0.0003, 0.5714], ["Ga", 0.1667, 0.1685, 0.5716], ["Ga", 0.3332, 0.4995, 0.572], ["Ga", 0.5009, 0.8344, 0.5712], ["Ga", 0.5006, 0.3341, 0.5712], ["Ga", 0.6666, 0.6672, 0.5715], ["Ga", 0.833, 0.0008, 0.5716], ["Ga", 0.6678, 0.1676, 0.5717], ["Ga", 0.8332, 0.4998, 0.5719], ["Ga", 0.9998, 0.8333, 0.571], ["Ga", 0.0005, 0.3341, 0.572], ["N", 0.0, 0.5, 0.5572], ["N", 0.1667, 0.8333, 0.5572], ["N", 0.0, 0.0, 0.5572], ["N", 0.1667, 0.3333, 0.5572], ["N", 0.3333, 0.6667, 0.5572], ["N", 0.3333, 0.1667, 0.5572], ["N", 0.5, 0.5, 0.5572], ["N", 0.6667, 0.8333, 0.5572], ["N", 0.5, 0.0, 0.5572], ["N", 0.6667, 0.3333, 0.5572], ["N", 0.8333, 0.6667, 0.5572], ["N", 0.8333, 0.1667, 0.5572], ["Ga", 0.0, 0.5, 0.5132], ["Ga", 0.1667, 0.8333, 0.5132], ["Ga", 0.0, 0.0, 0.5132], ["Ga", 0.1667, 0.3333, 0.5132], ["Ga", 0.3333, 0.6667, 0.5132], ["Ga", 0.3333, 0.1667, 0.5132], ["Ga", 0.5, 0.5, 0.5132], ["Ga", 0.6667, 0.8333, 0.5132], ["Ga", 0.5, 0.0, 0.5132], ["Ga", 0.6667, 0.3333, 0.5132], ["Ga", 0.8333, 0.6667, 0.5132], ["Ga", 0.8333, 0.1667, 0.5132], ["N", 0.1667, 0.6667, 0.4989], ["N", 0.3333, 1.0, 0.4989], ["N", 0.1667, 0.1667, 0.4989], ["N", 0.3333, 0.5, 0.4989], ["N", 0.5, 0.8333, 0.4989], ["N", 0.5, 0.3333, 0.4989], ["N", 0.6667, 0.6667, 0.4989], ["N", 0.8333, 1.0, 0.4989], ["N", 0.6667, 0.1667, 0.4989], ["N", 0.8333, 0.5, 0.4989], ["N", 0.0, 0.8333, 0.4989], ["N", 1.0, 0.3333, 0.4989], ["Ga", 0.1667, 0.6667, 0.4549], ["Ga", 0.3333, 1.0, 0.4549], ["Ga", 0.1667, 0.1667, 0.4549], ["Ga", 0.3333, 0.5, 0.4549], ["Ga", 0.5, 0.8333, 0.4549], ["Ga", 0.5, 0.3333, 0.4549], ["Ga", 0.6667, 0.6667, 0.4549], ["Ga", 0.8333, 1.0, 0.4549], ["Ga", 0.6667, 0.1667, 0.4549], ["Ga", 0.8333, 0.5, 0.4549], ["Ga", 0.0, 0.8333, 0.4549], ["Ga", 1.0, 0.3333, 0.4549], ["N", 0.0, 0.5, 0.4406], ["N", 0.1667, 0.8333, 0.4406], ["N", 0.0, 0.0, 0.4406], ["N", 0.1667, 0.3333, 0.4406], ["N", 0.3333, 0.6667, 0.4406], ["N", 0.3333, 0.1667, 0.4406], ["N", 0.5, 0.5, 0.4406], ["N", 0.6667, 0.8333, 0.4406], ["N", 0.5, 0.0, 0.4406], ["N", 0.6667, 0.3333, 0.4406], ["N", 0.8333, 0.6667, 0.4406], ["N", 0.8333, 0.1667, 0.4406], ["Ga", 0.0, 0.5, 0.3966], ["Ga", 0.1667, 0.8333, 0.3966], ["Ga", 0.0, 0.0, 0.3966], ["Ga", 0.1667, 0.3333, 0.3966], ["Ga", 0.3333, 0.6667, 0.3966], ["Ga", 0.3333, 0.1667, 0.3966], ["Ga", 0.5, 0.5, 0.3966], ["Ga", 0.6667, 0.8333, 0.3966], ["Ga", 0.5, 0.0, 0.3966], ["Ga", 0.6667, 0.3333, 0.3966], ["Ga", 0.8333, 0.6667, 0.3966], ["Ga", 0.8333, 0.1667, 0.3966], ["N", 0.1667, 0.6667, 0.3823], ["N", 0.3333, 1.0, 0.3823], ["N", 0.1667, 0.1667, 0.3823], ["N", 0.3333, 0.5, 0.3823], ["N", 0.5, 0.8333, 0.3823], ["N", 0.5, 0.3333, 0.3823], ["N", 0.6667, 0.6667, 0.3823], ["N", 0.8333, 1.0, 0.3823], ["N", 0.6667, 0.1667, 0.3823], ["N", 0.8333, 0.5, 0.3823], ["N", 0.0, 0.8333, 0.3823], ["N", 1.0, 0.3333, 0.3823], ["H", 0.3333, 1.0, 0.3594], ["H", 0.1667, 0.1667, 0.3594], ["H", 0.3333, 0.5, 0.3594], ["H", 0.5, 0.8333, 0.3594], ["H", 0.6667, 0.6667, 0.3594], ["H", 0.6667, 0.1667, 0.3594], ["H", 0.8333, 0.5, 0.3594], ["H", 0.0, 0.8333, 0.3594], ["H", 1.0, 0.3333, 0.3594], ["Ga", 0.0035, 0.5011, 0.0015], ["Ga", 0.1683, 0.8324, 0.0001], ["Ga", 0.0006, 0.0005, 0.9988], ["Ga", 0.1667, 0.3299, 0.0013], ["Ga", 0.333, 0.6657, 0.0009], ["Ga", 0.335, 0.165, 0.0005], ["Ga", 0.4969, 0.4967, 0.999], ["Ga", 0.6702, 0.8291, 0.9989], ["Ga", 0.5027, 0.9989, 0.0002], ["Ga", 0.6652, 0.3315, 0.0018], ["Ga", 0.8362, 0.6641, 0.9971], ["Ga", 0.8377, 0.1669, 0.9985], ["N", 0.1693, 0.6678, 0.0151], ["N", 0.3356, 0.9977, 0.0147], ["N", 0.168, 0.1641, 0.0148], ["N", 0.3335, 0.4993, 0.0146], ["N", 0.503, 0.8314, 0.0137], ["N", 0.4989, 0.3332, 0.0145], ["N", 0.6681, 0.6619, 0.0131], ["N", 0.8333, 0.9985, 0.0133], ["N", 0.6698, 0.1646, 0.0144], ["N", 0.8337, 0.4997, 0.0144], ["N", 0.9989, 0.832, 0.0133], ["N", 0.0014, 0.3327, 0.0149], ["Ga", 0.1672, 0.6671, 0.0586], ["Ga", 0.3337, 0.9996, 0.0583], ["Ga", 0.1667, 0.1659, 0.0583], ["Ga", 0.3337, 0.4999, 0.0583], ["Ga", 0.5009, 0.8333, 0.0579], ["Ga", 0.4996, 0.3336, 0.0583], ["Ga", 0.6673, 0.6659, 0.0574], ["Ga", 0.8334, 0.0, 0.0576], ["Ga", 0.6675, 0.1661, 0.0581], ["Ga", 0.8334, 0.5008, 0.0581], ["Ga", 0.9993, 0.8329, 0.0575], ["Ga", 0.9998, 0.3329, 0.0584], ["N", 0.0, 0.5, 0.0727], ["N", 0.1667, 0.8333, 0.0727], ["N", 0.0, 0.0, 0.0727], ["N", 0.1667, 0.3333, 0.0727], ["N", 0.3333, 0.6667, 0.0727], ["N", 0.3333, 0.1667, 0.0727], ["N", 0.5, 0.5, 0.0727], ["N", 0.6667, 0.8333, 0.0727], ["N", 0.5, 0.0, 0.0727], ["N", 0.6667, 0.3333, 0.0727], ["N", 0.8333, 0.6667, 0.0727], ["N", 0.8333, 0.1667, 0.0727], ["Ga", 0.0, 0.5, 0.1166], ["Ga", 0.1667, 0.8333, 0.1166], ["Ga", 0.0, 0.0, 0.1166], ["Ga", 0.1667, 0.3333, 0.1166], ["Ga", 0.3333, 0.6667, 0.1166], ["Ga", 0.3333, 0.1667, 0.1166], ["Ga", 0.5, 0.5, 0.1166], ["Ga", 0.6667, 0.8333, 0.1166], ["Ga", 0.5, 0.0, 0.1166], ["Ga", 0.6667, 0.3333, 0.1166], ["Ga", 0.8333, 0.6667, 0.1166], ["Ga", 0.8333, 0.1667, 0.1166], ["N", 0.1667, 0.6667, 0.131], ["N", 0.3333, 1.0, 0.131], ["N", 0.1667, 0.1667, 0.131], ["N", 0.3333, 0.5, 0.131], ["N", 0.5, 0.8333, 0.131], ["N", 0.5, 0.3333, 0.131], ["N", 0.6667, 0.6667, 0.131], ["N", 0.8333, 1.0, 0.131], ["N", 0.6667, 0.1667, 0.131], ["N", 0.8333, 0.5, 0.131], ["N", 0.0, 0.8333, 0.131], ["N", 1.0, 0.3333, 0.131], ["Ga", 0.1667, 0.6667, 0.1749], ["Ga", 0.3333, 1.0, 0.1749], ["Ga", 0.1667, 0.1667, 0.1749], ["Ga", 0.3333, 0.5, 0.1749], ["Ga", 0.5, 0.8333, 0.1749], ["Ga", 0.5, 0.3333, 0.1749], ["Ga", 0.6667, 0.6667, 0.1749], ["Ga", 0.8333, 1.0, 0.1749], ["Ga", 0.6667, 0.1667, 0.1749], ["Ga", 0.8333, 0.5, 0.1749], ["Ga", 0.0, 0.8333, 0.1749], ["Ga", 1.0, 0.3333, 0.1749], ["N", 0.0, 0.5, 0.1893], ["N", 0.1667, 0.8333, 0.1893], ["N", 0.0, 0.0, 0.1893], ["N", 0.1667, 0.3333, 0.1893], ["N", 0.3333, 0.6667, 0.1893], ["N", 0.3333, 0.1667, 0.1893], ["N", 0.5, 0.5, 0.1893], ["N", 0.6667, 0.8333, 0.1893], ["N", 0.5, 0.0, 0.1893], ["N", 0.6667, 0.3333, 0.1893], ["N", 0.8333, 0.6667, 0.1893], ["N", 0.8333, 0.1667, 0.1893], ["Ga", 0.0, 0.5, 0.2332], ["Ga", 0.1667, 0.8333, 0.2332], ["Ga", 0.0, 0.0, 0.2332], ["Ga", 0.1667, 0.3333, 0.2332], ["Ga", 0.3333, 0.6667, 0.2332], ["Ga", 0.3333, 0.1667, 0.2332], ["Ga", 0.5, 0.5, 0.2332], ["Ga", 0.6667, 0.8333, 0.2332], ["Ga", 0.5, 0.0, 0.2332], ["Ga", 0.6667, 0.3333, 0.2332], ["Ga", 0.8333, 0.6667, 0.2332], ["Ga", 0.8333, 0.1667, 0.2332], ["N", 0.1667, 0.6667, 0.2476], ["N", 0.3333, 1.0, 0.2476], ["N", 0.1667, 0.1667, 0.2476], ["N", 0.3333, 0.5, 0.2476], ["N", 0.5, 0.8333, 0.2476], ["N", 0.5, 0.3333, 0.2476], ["N", 0.6667, 0.6667, 0.2476], ["N", 0.8333, 1.0, 0.2476], ["N", 0.6667, 0.1667, 0.2476], ["N", 0.8333, 0.5, 0.2476], ["N", 0.0, 0.8333, 0.2476], ["N", 1.0, 0.3333, 0.2476], ["H", 0.3333, 1.0, 0.2705], ["H", 0.1667, 0.1667, 0.2705], ["H", 0.3333, 0.5, 0.2705], ["H", 0.5, 0.8333, 0.2705], ["H", 0.6667, 0.6667, 0.2705], ["H", 0.6667, 0.1667, 0.2705], ["H", 0.8333, 0.5, 0.2705], ["H", 0.0, 0.8333, 0.2705], ["H", 1.0, 0.3333, 0.2705], ["O", 0.3349, 0.6659, 0.9582], ["Sc", 0.4995, 0.1482, 0.9363], ["Zr", 0.3002, 0.4965, 0.9341], ["O", 0.5225, 0.0132, 0.6702], ["Zr", 0.6585, 0.6226, 0.9308], ["O", 0.8319, 0.6544, 0.9544], ["O", 0.4801, 0.4979, 0.9568], ["Sc", 0.7418, 0.4154, 0.8784], ["O", 0.3685, 0.6874, 0.6694], ["O", 0.3148, 0.1388, 0.7259], ["O", 0.9112, 0.4783, 0.9068], ["O", 0.8584, 0.186, 0.6728], ["Sc", 0.2198, 0.9978, 0.8102], ["O", 0.1687, 0.1448, 0.9075], ["Zr", 0.4908, 0.3265, 0.8117], ["O", 0.7951, 0.851, 0.7238], ["O", 0.348, 0.1631, 0.7818], ["Sc", 0.3353, 0.8585, 0.8816], ["O", 0.0739, 0.0218, 0.7849], ["O", 0.0109, 0.5291, 0.6718], ["O", 0.2349, 0.6081, 0.7816], ["O", 0.0181, 0.0258, 0.9577], ["Sc", 0.2295, 0.7239, 0.8205], ["Zr", 0.9152, 0.7981, 0.8704], ["O", 0.0305, 0.3104, 0.7472], ["O", 0.4974, 0.4845, 0.7864], ["Zr", 0.3736, 0.5469, 0.7628], ["Sc", 0.5055, 0.8578, 0.6946], ["O", 0.6306, 0.308, 0.6703], ["O", 0.5596, 0.5929, 0.8422], ["O", 0.3485, 0.0296, 0.9031], ["Sc", 0.1667, 0.0017, 0.9379], ["O", 0.6758, 0.3893, 0.8335], ["O", 0.5231, 0.7378, 0.7838], ["O", 0.0422, 0.9916, 0.8483], ["O", 0.331, 0.3841, 0.7293], ["Zr", 0.6619, 0.6793, 0.8053], ["O", 0.3398, 0.9057, 0.7901], ["O", 0.2499, 0.5676, 0.7256], ["O", 0.7987, 0.8757, 0.78], ["O", 0.8298, 0.6675, 0.6705], ["Sc", 0.8318, 0.3426, 0.9417], ["O", 0.0765, 0.739, 0.7916], ["O", 0.7453, 0.7647, 0.8926], ["O", 0.9209, 0.1926, 0.8091], ["O", 0.0492, 0.5918, 0.7301], ["O", 0.8841, 0.4192, 0.7865], ["Sc", 0.6572, 0.8872, 0.7523], ["Sc", 0.0528, 0.483, 0.878], ["O", 0.1662, 0.381, 0.6743], ["Sc", 0.4793, 0.0775, 0.7607], ["O", 0.0554, 0.8484, 0.903], ["O", 0.7599, 0.5746, 0.7835], ["Sc", 0.565, 0.7363, 0.8698], ["Sc", 0.4801, 0.2985, 0.7001], ["O", 0.9994, 0.5125, 0.9605], ["O", 0.1428, 0.3997, 0.9036], ["O", 0.3415, 0.181, 0.8389], ["Zr", 0.0364, 0.4153, 0.7101], ["Zr", 0.991, 0.6782, 0.696], ["O", 0.3432, 0.1458, 0.9595], ["Sc", 0.8502, 0.0075, 0.6939], ["Sc", 0.6885, 0.1872, 0.6943], ["O", 0.2254, 0.8829, 0.8471], ["Sc", 0.9122, 0.9996, 0.8157], ["O", 0.5765, 0.2156, 0.727], ["Sc", 0.5154, 0.829, 0.9383], ["Sc", 0.0242, 0.1808, 0.9291], ["O", 0.6294, 0.0328, 0.7781], ["Sc", 0.6897, 0.6562, 0.7038], ["Zr", 0.1699, 0.0187, 0.6952], ["O", 0.4002, 0.7673, 0.8451], ["O", 0.3203, 0.1727, 0.6691], ["Zr", 0.051, 0.3778, 0.7909], ["O", 0.5075, 0.4988, 0.6722], ["O", 0.8513, 0.6556, 0.7288], ["O", 0.7009, 0.8854, 0.8354], ["O", 0.509, 0.9927, 0.9579], ["O", 0.2271, 0.3571, 0.7856], ["O", 0.6066, 0.4658, 0.7251], ["Sc", 0.2231, 0.0696, 0.8746], ["O", 0.1558, 0.8292, 0.9588], ["O", 0.3987, 0.8784, 0.7322], ["Zr", 0.2165, 0.7483, 0.7519], ["O", 0.8805, 0.1086, 0.8957], ["O", 0.0771, 0.5279, 0.8308], ["O", 0.1153, 0.8526, 0.7279], ["O", 0.685, 0.0136, 0.7165], ["O", 0.8684, 0.1949, 0.9571], ["O", 0.9052, 0.6104, 0.8604], ["Zr", 0.207, 0.1985, 0.7552], ["Zr", 0.3538, 0.5209, 0.6933], ["O", 0.4752, 0.6423, 0.9098], ["O", 0.6788, 0.8459, 0.6712], ["O", 0.6079, 0.2709, 0.7834], ["O", 0.1461, 0.8443, 0.6703], ["O", 0.6612, 0.8067, 0.9571], ["O", 0.8347, 0.3636, 0.7184], ["O", 0.1856, 0.6775, 0.8979], ["O", 0.1756, 0.333, 0.9599], ["O", 0.6564, 0.3111, 0.9607], ["O", 0.0072, 0.0071, 0.6691], ["Sc", 0.7421, 0.2431, 0.8151], ["O", 0.6027, 0.0797, 0.8395], ["Zr", 0.7205, 0.1082, 0.8797], ["Zr", 0.7332, 0.4229, 0.7489], ["Sc", 0.5464, 0.9104, 0.8148], ["O", 0.6715, 0.2245, 0.9061], ["O", 0.6374, 0.4761, 0.9036], ["O", 0.8407, 0.3046, 0.8575], ["Zr", 0.9037, 0.5901, 0.8141], ["Sc", 0.944, 0.8603, 0.7515], ["O", 0.8612, 0.7591, 0.8241], ["Sc", 0.0369, 0.6717, 0.9311], ["O", 0.0486, 0.0619, 0.726], ["O", 0.5455, 0.9111, 0.8952], ["O", 0.5183, 0.6807, 0.7233]]}, "structure_after_r2scan": {"lattice_angstrom": [[9.567, 5.524, 0.0], [-9.567, 5.524, 0.0], [0.0, 0.0, 44.547]], "sites_fractional": [["Ga", 0.0004, 0.5029, 0.6289], ["Ga", 0.165, 0.8334, 0.629], ["Ga", 0.0, 0.0002, 0.628], ["Ga", 0.1641, 0.3355, 0.6301], ["Ga", 0.3359, 0.6696, 0.6291], ["Ga", 0.3328, 0.1695, 0.6285], ["Ga", 0.5041, 0.5004, 0.6295], ["Ga", 0.6669, 0.8348, 0.6301], ["Ga", 0.5022, 0.0036, 0.6297], ["Ga", 0.6625, 0.3319, 0.6305], ["Ga", 0.8319, 0.6671, 0.6298], ["Ga", 0.8381, 0.1719, 0.6308], ["N", 0.169, 0.6691, 0.6153], ["N", 0.3331, 0.0009, 0.6157], ["N", 0.1655, 0.1706, 0.6151], ["N", 0.3349, 0.5003, 0.6161], ["N", 0.5015, 0.8361, 0.6151], ["N", 0.4993, 0.3342, 0.6146], ["N", 0.667, 0.6684, 0.6155], ["N", 0.8335, 0.0033, 0.6157], ["N", 0.6707, 0.1692, 0.6157], ["N", 0.8308, 0.4993, 0.6159], ["N", 0.9984, 0.8323, 0.6146], ["N", 0.0007, 0.3367, 0.6152], ["Ga", 0.1672, 0.6671, 0.5714], ["Ga", 0.3336, 1.0, 0.5717], ["Ga", 0.1666, 0.1677, 0.5714], ["Ga", 0.3336, 0.4997, 0.5719], ["Ga", 0.5005, 0.834, 0.5716], ["Ga", 0.5003, 0.3337, 0.5713], ["Ga", 0.6668, 0.6671, 0.5716], ["Ga", 0.8329, 0.0007, 0.5718], ["Ga", 0.6677, 0.1672, 0.572], ["Ga", 0.8325, 0.4996, 0.5719], ["Ga", 0.9995, 0.8328, 0.5712], ["Ga", 0.9999, 0.3333, 0.5715], ["N", 0.0, 0.5, 0.5572], ["N", 0.1667, 0.8333, 0.5572], ["N", 0.0, 0.0, 0.5572], ["N", 0.1667, 0.3333, 0.5572], ["N", 0.3333, 0.6667, 0.5572], ["N", 0.3333, 0.1667, 0.5572], ["N", 0.5, 0.5, 0.5572], ["N", 0.6667, 0.8333, 0.5572], ["N", 0.5, 0.0, 0.5572], ["N", 0.6667, 0.3333, 0.5572], ["N", 0.8333, 0.6667, 0.5572], ["N", 0.8333, 0.1667, 0.5572], ["Ga", 0.0, 0.5, 0.5132], ["Ga", 0.1667, 0.8333, 0.5132], ["Ga", 0.0, 0.0, 0.5132], ["Ga", 0.1667, 0.3333, 0.5132], ["Ga", 0.3333, 0.6667, 0.5132], ["Ga", 0.3333, 0.1667, 0.5132], ["Ga", 0.5, 0.5, 0.5132], ["Ga", 0.6667, 0.8333, 0.5132], ["Ga", 0.5, 0.0, 0.5132], ["Ga", 0.6667, 0.3333, 0.5132], ["Ga", 0.8333, 0.6667, 0.5132], ["Ga", 0.8333, 0.1667, 0.5132], ["N", 0.1667, 0.6667, 0.4989], ["N", 0.3333, 1.0, 0.4989], ["N", 0.1667, 0.1667, 0.4989], ["N", 0.3333, 0.5, 0.4989], ["N", 0.5, 0.8333, 0.4989], ["N", 0.5, 0.3333, 0.4989], ["N", 0.6667, 0.6667, 0.4989], ["N", 0.8333, 1.0, 0.4989], ["N", 0.6667, 0.1667, 0.4989], ["N", 0.8333, 0.5, 0.4989], ["N", 0.0, 0.8333, 0.4989], ["N", 1.0, 0.3333, 0.4989], ["Ga", 0.1667, 0.6667, 0.4549], ["Ga", 0.3333, 1.0, 0.4549], ["Ga", 0.1667, 0.1667, 0.4549], ["Ga", 0.3333, 0.5, 0.4549], ["Ga", 0.5, 0.8333, 0.4549], ["Ga", 0.5, 0.3333, 0.4549], ["Ga", 0.6667, 0.6667, 0.4549], ["Ga", 0.8333, 1.0, 0.4549], ["Ga", 0.6667, 0.1667, 0.4549], ["Ga", 0.8333, 0.5, 0.4549], ["Ga", 0.0, 0.8333, 0.4549], ["Ga", 1.0, 0.3333, 0.4549], ["N", 0.0, 0.5, 0.4406], ["N", 0.1667, 0.8333, 0.4406], ["N", 0.0, 0.0, 0.4406], ["N", 0.1667, 0.3333, 0.4406], ["N", 0.3333, 0.6667, 0.4406], ["N", 0.3333, 0.1667, 0.4406], ["N", 0.5, 0.5, 0.4406], ["N", 0.6667, 0.8333, 0.4406], ["N", 0.5, 0.0, 0.4406], ["N", 0.6667, 0.3333, 0.4406], ["N", 0.8333, 0.6667, 0.4406], ["N", 0.8333, 0.1667, 0.4406], ["Ga", 0.0, 0.5, 0.3966], ["Ga", 0.1667, 0.8333, 0.3966], ["Ga", 0.0, 0.0, 0.3966], ["Ga", 0.1667, 0.3333, 0.3966], ["Ga", 0.3333, 0.6667, 0.3966], ["Ga", 0.3333, 0.1667, 0.3966], ["Ga", 0.5, 0.5, 0.3966], ["Ga", 0.6667, 0.8333, 0.3966], ["Ga", 0.5, 0.0, 0.3966], ["Ga", 0.6667, 0.3333, 0.3966], ["Ga", 0.8333, 0.6667, 0.3966], ["Ga", 0.8333, 0.1667, 0.3966], ["N", 0.1667, 0.6667, 0.3823], ["N", 0.3333, 1.0, 0.3823], ["N", 0.1667, 0.1667, 0.3823], ["N", 0.3333, 0.5, 0.3823], ["N", 0.5, 0.8333, 0.3823], ["N", 0.5, 0.3333, 0.3823], ["N", 0.6667, 0.6667, 0.3823], ["N", 0.8333, 1.0, 0.3823], ["N", 0.6667, 0.1667, 0.3823], ["N", 0.8333, 0.5, 0.3823], ["N", 0.0, 0.8333, 0.3823], ["N", 1.0, 0.3333, 0.3823], ["H", 0.3333, 1.0, 0.3594], ["H", 0.1667, 0.1667, 0.3594], ["H", 0.3333, 0.5, 0.3594], ["H", 0.5, 0.8333, 0.3594], ["H", 0.6667, 0.6667, 0.3594], ["H", 0.6667, 0.1667, 0.3594], ["H", 0.8333, 0.5, 0.3594], ["H", 0.0, 0.8333, 0.3594], ["H", 1.0, 0.3333, 0.3594], ["Ga", 0.0019, 0.5011, 0.0017], ["Ga", 0.1664, 0.8323, 0.0004], ["Ga", 0.9998, 0.0005, 0.9991], ["Ga", 0.1659, 0.3301, 0.0016], ["Ga", 0.3314, 0.6653, 0.0012], ["Ga", 0.3335, 0.1645, 0.0006], ["Ga", 0.4952, 0.497, 0.9993], ["Ga", 0.6683, 0.829, 0.9991], ["Ga", 0.5013, 0.9988, 0.0004], ["Ga", 0.6639, 0.331, 0.0022], ["Ga", 0.8336, 0.6636, 0.9977], ["Ga", 0.8368, 0.1674, 0.9988], ["N", 0.1679, 0.6679, 0.0152], ["N", 0.3344, 0.9975, 0.0148], ["N", 0.1671, 0.1642, 0.015], ["N", 0.3322, 0.4995, 0.0149], ["N", 0.5016, 0.8313, 0.0139], ["N", 0.4975, 0.3331, 0.0146], ["N", 0.6663, 0.662, 0.0135], ["N", 0.8323, 0.9986, 0.0133], ["N", 0.6687, 0.1641, 0.0147], ["N", 0.8323, 0.4994, 0.0147], ["N", 0.9973, 0.8318, 0.0136], ["N", 0.0008, 0.333, 0.0151], ["Ga", 0.167, 0.6672, 0.0587], ["Ga", 0.3335, 0.9995, 0.0583], ["Ga", 0.1666, 0.166, 0.0584], ["Ga", 0.3335, 0.4999, 0.0584], ["Ga", 0.5006, 0.8334, 0.058], ["Ga", 0.4993, 0.3336, 0.0583], ["Ga", 0.667, 0.6659, 0.0575], ["Ga", 0.8333, 0.0, 0.0576], ["Ga", 0.6674, 0.166, 0.0582], ["Ga", 0.8332, 0.5008, 0.0582], ["Ga", 0.999, 0.8329, 0.0575], ["Ga", 0.9998, 0.3331, 0.0584], ["N", 0.0, 0.5, 0.0727], ["N", 0.1667, 0.8333, 0.0727], ["N", 0.0, 0.0, 0.0727], ["N", 0.1667, 0.3333, 0.0727], ["N", 0.3333, 0.6667, 0.0727], ["N", 0.3333, 0.1667, 0.0727], ["N", 0.5, 0.5, 0.0727], ["N", 0.6667, 0.8333, 0.0727], ["N", 0.5, 0.0, 0.0727], ["N", 0.6667, 0.3333, 0.0727], ["N", 0.8333, 0.6667, 0.0727], ["N", 0.8333, 0.1667, 0.0727], ["Ga", 0.0, 0.5, 0.1166], ["Ga", 0.1667, 0.8333, 0.1166], ["Ga", 0.0, 0.0, 0.1166], ["Ga", 0.1667, 0.3333, 0.1166], ["Ga", 0.3333, 0.6667, 0.1166], ["Ga", 0.3333, 0.1667, 0.1166], ["Ga", 0.5, 0.5, 0.1166], ["Ga", 0.6667, 0.8333, 0.1166], ["Ga", 0.5, 0.0, 0.1166], ["Ga", 0.6667, 0.3333, 0.1166], ["Ga", 0.8333, 0.6667, 0.1166], ["Ga", 0.8333, 0.1667, 0.1166], ["N", 0.1667, 0.6667, 0.131], ["N", 0.3333, 1.0, 0.131], ["N", 0.1667, 0.1667, 0.131], ["N", 0.3333, 0.5, 0.131], ["N", 0.5, 0.8333, 0.131], ["N", 0.5, 0.3333, 0.131], ["N", 0.6667, 0.6667, 0.131], ["N", 0.8333, 1.0, 0.131], ["N", 0.6667, 0.1667, 0.131], ["N", 0.8333, 0.5, 0.131], ["N", 0.0, 0.8333, 0.131], ["N", 1.0, 0.3333, 0.131], ["Ga", 0.1667, 0.6667, 0.1749], ["Ga", 0.3333, 1.0, 0.1749], ["Ga", 0.1667, 0.1667, 0.1749], ["Ga", 0.3333, 0.5, 0.1749], ["Ga", 0.5, 0.8333, 0.1749], ["Ga", 0.5, 0.3333, 0.1749], ["Ga", 0.6667, 0.6667, 0.1749], ["Ga", 0.8333, 1.0, 0.1749], ["Ga", 0.6667, 0.1667, 0.1749], ["Ga", 0.8333, 0.5, 0.1749], ["Ga", 0.0, 0.8333, 0.1749], ["Ga", 1.0, 0.3333, 0.1749], ["N", 0.0, 0.5, 0.1893], ["N", 0.1667, 0.8333, 0.1893], ["N", 0.0, 0.0, 0.1893], ["N", 0.1667, 0.3333, 0.1893], ["N", 0.3333, 0.6667, 0.1893], ["N", 0.3333, 0.1667, 0.1893], ["N", 0.5, 0.5, 0.1893], ["N", 0.6667, 0.8333, 0.1893], ["N", 0.5, 0.0, 0.1893], ["N", 0.6667, 0.3333, 0.1893], ["N", 0.8333, 0.6667, 0.1893], ["N", 0.8333, 0.1667, 0.1893], ["Ga", 0.0, 0.5, 0.2332], ["Ga", 0.1667, 0.8333, 0.2332], ["Ga", 0.0, 0.0, 0.2332], ["Ga", 0.1667, 0.3333, 0.2332], ["Ga", 0.3333, 0.6667, 0.2332], ["Ga", 0.3333, 0.1667, 0.2332], ["Ga", 0.5, 0.5, 0.2332], ["Ga", 0.6667, 0.8333, 0.2332], ["Ga", 0.5, 0.0, 0.2332], ["Ga", 0.6667, 0.3333, 0.2332], ["Ga", 0.8333, 0.6667, 0.2332], ["Ga", 0.8333, 0.1667, 0.2332], ["N", 0.1667, 0.6667, 0.2476], ["N", 0.3333, 1.0, 0.2476], ["N", 0.1667, 0.1667, 0.2476], ["N", 0.3333, 0.5, 0.2476], ["N", 0.5, 0.8333, 0.2476], ["N", 0.5, 0.3333, 0.2476], ["N", 0.6667, 0.6667, 0.2476], ["N", 0.8333, 1.0, 0.2476], ["N", 0.6667, 0.1667, 0.2476], ["N", 0.8333, 0.5, 0.2476], ["N", 0.0, 0.8333, 0.2476], ["N", 1.0, 0.3333, 0.2476], ["H", 0.3333, 1.0, 0.2705], ["H", 0.1667, 0.1667, 0.2705], ["H", 0.3333, 0.5, 0.2705], ["H", 0.5, 0.8333, 0.2705], ["H", 0.6667, 0.6667, 0.2705], ["H", 0.6667, 0.1667, 0.2705], ["H", 0.8333, 0.5, 0.2705], ["H", 0.0, 0.8333, 0.2705], ["H", 1.0, 0.3333, 0.2705], ["O", 0.3309, 0.6645, 0.9588], ["Sc", 0.4961, 0.1473, 0.9364], ["Zr", 0.2938, 0.496, 0.9341], ["O", 0.5184, 0.0057, 0.6708], ["Zr", 0.6527, 0.6207, 0.9314], ["O", 0.8225, 0.6519, 0.9555], ["O", 0.4756, 0.4997, 0.9575], ["Sc", 0.7341, 0.4144, 0.8798], ["O", 0.3605, 0.673, 0.6704], ["O", 0.3175, 0.1056, 0.726], ["O", 0.9068, 0.4808, 0.9073], ["O", 0.8608, 0.1881, 0.6736], ["Sc", 0.2186, 0.992, 0.8106], ["O", 0.1668, 0.1448, 0.9076], ["Zr", 0.4968, 0.3248, 0.8116], ["O", 0.7898, 0.8403, 0.7236], ["O", 0.3505, 0.1572, 0.7821], ["Sc", 0.3302, 0.8545, 0.8818], ["O", 0.0733, 0.0127, 0.7845], ["O", 0.0109, 0.5207, 0.67], ["O", 0.2245, 0.5966, 0.7806], ["O", 0.0177, 0.0262, 0.9581], ["Sc", 0.2273, 0.718, 0.8204], ["Zr", 0.9095, 0.8018, 0.8708], ["O", 0.977, 0.2673, 0.7409], ["O", 0.4814, 0.4746, 0.7874], ["Zr", 0.3699, 0.5408, 0.762], ["Sc", 0.4981, 0.8469, 0.6945], ["O", 0.6231, 0.2972, 0.6704], ["O", 0.5585, 0.5858, 0.8428], ["O", 0.3424, 0.0262, 0.9035], ["Sc", 0.1638, 0.9998, 0.9375], ["O", 0.6784, 0.3826, 0.8348], ["O", 0.5166, 0.73, 0.7838], ["O", 0.0422, 0.9938, 0.8481], ["O", 0.3372, 0.3508, 0.7246], ["Zr", 0.6566, 0.6748, 0.8057], ["O", 0.3387, 0.9023, 0.7909], ["O", 0.2263, 0.501, 0.7259], ["O", 0.7946, 0.8696, 0.7793], ["O", 0.8269, 0.6584, 0.6714], ["Sc", 0.8288, 0.3426, 0.9419], ["O", 0.0736, 0.7409, 0.7915], ["O", 0.7378, 0.7608, 0.8933], ["O", 0.9183, 0.1908, 0.8064], ["O", 0.0692, 0.5863, 0.7279], ["O", 0.8863, 0.4218, 0.7863], ["Sc", 0.6507, 0.8796, 0.7523], ["Sc", 0.0442, 0.478, 0.8784], ["O", 0.1616, 0.3667, 0.6719], ["Sc", 0.4775, 0.0723, 0.7608], ["O", 0.0471, 0.8442, 0.9035], ["O", 0.7438, 0.559, 0.7862], ["Sc", 0.5595, 0.7308, 0.8697], ["Sc", 0.4733, 0.2864, 0.7016], ["O", 0.9954, 0.5123, 0.9609], ["O", 0.1308, 0.3935, 0.9051], ["O", 0.3466, 0.1813, 0.8387], ["Zr", 0.0265, 0.396, 0.7048], ["Zr", 0.9846, 0.6595, 0.697], ["O", 0.3398, 0.1429, 0.9599], ["Sc", 0.8455, 0.9992, 0.6943], ["Sc", 0.6859, 0.1828, 0.6946], ["O", 0.2234, 0.8806, 0.8474], ["Sc", 0.9125, 0.9946, 0.8143], ["O", 0.5835, 0.2145, 0.7284], ["Sc", 0.5098, 0.8271, 0.9383], ["Sc", 0.0216, 0.1796, 0.9294], ["O", 0.6229, 0.0206, 0.7773], ["Sc", 0.6848, 0.6449, 0.7038], ["Zr", 0.1662, 0.0044, 0.6942], ["O", 0.3977, 0.7632, 0.8454], ["O", 0.3148, 0.1649, 0.6695], ["Zr", 0.0324, 0.356, 0.7802], ["O", 0.5107, 0.4937, 0.6719], ["O", 0.8509, 0.6441, 0.731], ["O", 0.6957, 0.873, 0.8346], ["O", 0.5056, 0.9913, 0.9582], ["O", 0.2105, 0.3411, 0.7783], ["O", 0.6042, 0.4594, 0.7257], ["Sc", 0.224, 0.0737, 0.8742], ["O", 0.1514, 0.8284, 0.9592], ["O", 0.3916, 0.8599, 0.7332], ["Zr", 0.2055, 0.7496, 0.7534], ["O", 0.8728, 0.0968, 0.897], ["O", 0.0638, 0.5484, 0.8344], ["O", 0.1056, 0.8382, 0.7278], ["O", 0.6794, 0.0047, 0.7161], ["O", 0.867, 0.1965, 0.9576], ["O", 0.8852, 0.6106, 0.862], ["Zr", 0.2158, 0.1828, 0.7537], ["Zr", 0.3466, 0.4992, 0.6924], ["O", 0.469, 0.6401, 0.9099], ["O", 0.6747, 0.8393, 0.6715], ["O", 0.6097, 0.2621, 0.7845], ["O", 0.1392, 0.8292, 0.6706], ["O", 0.6541, 0.8044, 0.9576], ["O", 0.8354, 0.3809, 0.7148], ["O", 0.1848, 0.6754, 0.8997], ["O", 0.1741, 0.3338, 0.9604], ["O", 0.6533, 0.3075, 0.9614], ["O", 0.0025, 0.9995, 0.6692], ["Sc", 0.7512, 0.2463, 0.8167], ["O", 0.6134, 0.0767, 0.8395], ["Zr", 0.7182, 0.1055, 0.8808], ["Zr", 0.7331, 0.4196, 0.7492], ["Sc", 0.5445, 0.9057, 0.8146], ["O", 0.6692, 0.2231, 0.9069], ["O", 0.6252, 0.4655, 0.9058], ["O", 0.8454, 0.3036, 0.8595], ["Zr", 0.9012, 0.5918, 0.816], ["Sc", 0.9402, 0.8527, 0.7514], ["O", 0.8627, 0.7627, 0.8234], ["Sc", 0.0368, 0.671, 0.931], ["O", 0.0514, 0.049, 0.7259], ["O", 0.5414, 0.9096, 0.8953], ["O", 0.5048, 0.6631, 0.7234]]}, "definitions": "The barrier for holes is the channel's valence edge less the insulator's, and that for electrons is the insulator's conduction edge less the channel's. By our own rule, the glass's valence edge passes over one filled level for every 20 anions, which in oxides usually puts it 0.2 to 0.7 eV under the highest, and with nitrogen can put it further. Its conduction edge passes over up to as many empty levels that are spread over fewer than ten atoms.", "run_times": ["r²SCAN and HSE06 on the channel's crystal (4 atoms): 11 s on 16 vCPUs (Intel Xeon).", "melt, quench and vibrations of the glass with PET-MAD, 6 runs (108 atoms): 1,836 to 2,384 s each on 4 vCPUs (AMD EPYC).", "r²SCAN relaxation of the glass in the DFT code, 6 runs (108 atoms): 117 to 609 s each on 16 vCPUs (AMD EPYC, Intel Xeon).", "levels of the glass in the DFT code, once with HSE06 and twice with dielectric-dependent PBE0, 6 runs (108 atoms): 247 to 283 s each on 16 vCPUs (AMD EPYC).", "melt and quench of the insulator on the channel with PET-MAD, 10 runs (285 atoms): 759 to 3,774 s each on 16 vCPUs (AMD EPYC, Intel Xeon).", "r²SCAN relaxation of the stack in the DFT code, 10 runs (375 atoms): 328 to 643 s each on 16 vCPUs (AMD EPYC, Intel Xeon)."]}